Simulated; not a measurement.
{"formula": "Zr3Rh2Si3", "space_group": "Cmcm", "property": "electric field gradients and quadrupole couplings", "method": {"name": "r²SCAN", "program": "dft", "known_error": "In our tests on 74 crystals, 83 quadrupole couplings of various elements lay typically 10% from the measured ones, and within 25% four times in five, though small ones can be far off."}, "notes": ["The gradients are for atoms at rest. Vzz is the tensor's principal value of largest size. A coupling is the size of eQVzz/h, for the isotope's tabulated quadrupole moment Q (Stone, IAEA, INDC(NDS)-0833, 2021). A site's number counts its element's sites in the structure's order."], "caution": "Some of these results are doubtful; see the notes after them.", "structure": {"cell": {"a": 3.918, "b": 10.367, "c": 13.059}, "sites": [["Zr", "4c", 0, 0.1392, 0.25], ["Zr", "8f", 0, 0.4281, 0.1177], ["Rh", "8f", 0, 0.2782, 0.582], ["Si", "4c", 0, 0.8397, 0.25], ["Si", "8f", 0, 0.1032, 0.0421]], "relaxed_in": "r²SCAN", "starting_structure": "a guess, made by putting other elements into another crystal's structure, and relaxing or resizing it with learned potentials"}, "values": {"sites": {"Zr1": {"Vzz_1e21_V_per_m2": -5.48, "asymmetry": 0.03, "Vzz_axis": "along c (towards a neighbouring Si)", "isotope": "91Zr", "quadrupole_coupling_size_MHz": 23.3, "highest_NQR_line_MHz": 6.99}, "Zr2": {"Vzz_1e21_V_per_m2": 2.79, "asymmetry": 0.3, "Vzz_axis": "along a", "isotope": "91Zr", "quadrupole_coupling_size_MHz": 11.9, "highest_NQR_line_MHz": 3.5}, "Rh": {"Vzz_1e21_V_per_m2": -2.25, "asymmetry": 0.63}, "Si1": {"Vzz_1e21_V_per_m2": 1.67, "asymmetry": 0.92}, "Si2": {"Vzz_1e21_V_per_m2": 1.71, "asymmetry": 0.8}}}, "ground_state": {"method": "r²SCAN", "program": "dft", "energy_above_hull_meV_per_atom": 16, "magnetic_order": "none"}, "notes_on_the_results": {"notes": ["At Rh, Si1 and Si2, a coarser mesh of k-points may change the gradient by up to a quarter, or by 0.04 × 10²¹ V/m² where it is small.", "Where the asymmetry is near 1, Vzz's sign and axis say little."]}, "run_times": {"this_property": ["r²SCAN single point with electric field gradients, 2 runs (16 atoms): 12 s (450 k-points) and 22 s (768 k-points) on 16 vCPUs (AMD EPYC)."]}}